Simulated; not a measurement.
{"material": "PdCu on AlGaAs₂(001)", "family": "metallic compounds on III–V and II–VI semiconductors", "design": {"semiconductor": "AlGaAs2", "face": "(001)", "contact": "PdCu"}, "name": "PdCu on AlGaAs₂(001)", "semiconductor": "AlGaAs2", "semiconductor_face": "(001)", "contact": "PdCu", "contact_structure": "relaxed from COD 9008813", "contact_space_group": "Pm-3m", "spin": "none, so any magnetic order is left out", "terminating_element": null, "segregated_element": null, "method": "Periodic cells of alternating semiconductor and contact, each with two interfaces and its own orientation of the contact, which takes the strain. The learned potential PET-MAD chose each cell's endings and arrangement. Our DFT code then relaxed all but the semiconductor's middle in r²SCAN (PAW, 480 eV). A barrier joins r²SCAN's Fermi level to the bulk's HSE06 band edges through the electrostatic potential in that middle, with spin–orbit coupling in the valence edge. It and the interface energy are means of the cell's two interfaces. The interface energy is against the bulk semiconductor and the strained contact, whose strain energy is the learned potential's, at the chemical potentials given, which are in the middle of any range that is left free, and against the pure element for any added atoms. That with no reservoir has each cell at the potentials that favour it least, of those that the two crystals allow with the difference between the two mixed elements held as given. A relaxation has settled once its forces are under 0.12 eV/Å and the next step promises under 0.03 eV, or once they are under 0.35 eV/Å and two steps have gained under 0.03 eV.", "check_against_measurements": {"summary": "This method failed its comparison with measurements on such contacts. Against 47 published barriers of cleanly laid contacts on III–V crystals, nearly all pure metals and two on an antimony-covered face, it was 0.30 eV off (root mean square), and 0.19 eV too low on average. The difference between two contacts on one crystal was 0.22 eV off, which is worse than the 0.17 eV of predicting none, though the difference between two semiconductors under one metal did beat that. These compounds, the ordered alloys and interface energies are unchecked. So these values are this method's, and aren't known to be a real contact's.", "properties": {}}, "notes": ["arsenic's chemical potential is against its layers as r²SCAN relaxed them, which lie much further apart than in grey arsenic", "every interface is clean and at 0 K; the search lets the outer 3 to 4 Å of each crystal mix, which for a reactive metal can take up most or all of the contact, as that may be only 11 Å thick", "the search is short and can miss the lowest arrangement, and the barriers have no image lowering or band bending", "the k-mesh is shifted to leave out the zone's centre, so states at a band's very edge aren't sampled; a negative barrier means that the Fermi level lies in the band, and its size is rough", "VASP supplied the band edges' small steps from the k-mesh to the true extrema, and the spin–orbit shift", "the two mixed elements' chemical potentials differ as the energies of formation of AlAs and GaAs do, or as nearly as the contact allows", "AlGaAs₂ is an ordered crystal, which stands for the alloy with equal parts", "a parent compound's calculated gap is 0.2 to 0.4 eV too narrow, so this crystal's is probably narrower than the real alloy's"], "caution": "Some of these results are doubtful; see the notes after them.", "electron_barrier_eV": 0.93, "hole_barrier_eV": 0.81, "hse06_band_gap_eV": 1.74, "interface_energy_J_per_m2": 0.11, "interface_energy_with_no_reservoir_J_per_m2": 0.48, "values_are": "means over the cells", "cells_without_a_result": 0, "barrier_standard_error_eV": 0.07, "barrier_standard_error_is": "from the 0.14 eV by which such a contact's cells usually scatter", "chemical_potentials_against_the_elements_eV": {"Al": -0.79, "Ga": -0.45, "As": -0.45, "Pd": -0.13, "Cu": -0.13}, "cells": [{"contact_face": "(100)", "contact_strains_percent": [-4.7, -4.7], "area_angstrom2": 64.5, "formula": "Al21As32Cu32Ga16Pd42", "electron_barrier_eV": 0.91, "hole_barrier_eV": 0.83, "interface_energy_J_per_m2": -0.0, "rough_electron_barriers_at_the_semiconductors_upper_and_lower_faces_from_the_field_in_its_middle_eV": [1.03, 0.79], "depth_of_the_deepest_atom_whose_bonding_differs_from_the_bulks_angstrom": 4.2, "k_mesh": [4, 4, 1], "largest_force_eV_per_angstrom": 0.021, "relaxation_settled": true, "thickest_mixed_layer_angstrom": 0.7, "contact_atoms": 74, "contact_atoms_over_3.6_angstrom_from_the_semiconductors": 47, "structure_from_the_learned_potential": {"lattice_angstrom": [[8.029, 0.0, 0.0], [0.0, 8.029, 0.0], [-2.005, 1.988, 39.359]], "species": ["Pd", "Pd", "Pd", "Pd", "Pd", "Pd", "Pd", "Pd", "Cu", "Cu", "Cu", "Cu", "Cu", "Cu", "Cu", "Cu", "Pd", "Pd", "Pd", "Pd", "Pd", "Pd", "Pd", "Pd", "Al", "Al", "Al", "Al", "Al", "Pd", "As", "As", "As", "As", "Ga", "Ga", "Ga", "Ga", "As", "As", "As", "As", "Al", "Al", "Al", "Al", "As", "As", "As", "As", "Ga", "Ga", "Ga", "Ga", "As", "As", "As", "As", "Al", "Al", "Al", "Al", "As", "As", "As", "As", "Ga", "Ga", "Ga", "Ga", "As", "As", "As", "As", "Al", "Al", "Al", "Al", "As", "As", "As", "As", "Ga", "Ga", "Ga", "Ga", "As", "As", "As", "As", "Pd", "Al", "Al", "Al", "Al", "Pd", "Pd", "Pd", "Pd", "Pd", "Pd", "Pd", "Pd", "Cu", "Cu", "Cu", "Cu", "Cu", "Cu", "Cu", "Cu", "Pd", "Pd", "Pd", "Pd", "Pd", "Pd", "Pd", "Pd", "Cu", "Cu", "Cu", "Cu", "Cu", "Cu", "Cu", "Cu", "Pd", "Pd", "Pd", "Pd", "Pd", "Pd", "Pd", "Pd", "Cu", "Cu", "Cu", "Cu", "Cu", "Cu", "Cu", "Cu"], "cartesian_positions_angstrom": [[8.031, 6.028, -15.074], [6.026, 0.004, -15.066], [2.007, 0.004, -15.063], [8.03, 2.007, -15.071], [1.993, 4.018, -15.053], [6.038, 4.017, -15.049], [4.016, 1.993, -15.04], [4.016, 6.043, -15.032], [4.014, 4.015, -13.481], [6.086, 1.989, -13.414], [1.946, 1.991, -13.415], [6.091, 6.049, -13.414], [1.942, 6.047, -13.413], [8.032, 4.02, -13.384], [8.03, 8.031, -13.389], [4.017, 0.005, -13.395], [4.017, 5.969, -11.837], [4.017, 2.06, -11.835], [6.032, 4.016, -11.764], [2.004, 4.016, -11.761], [8.032, 1.998, -11.605], [1.97, 0.001, -11.658], [6.066, 0.001, -11.655], [8.032, 6.034, -11.596], [4.018, 0.001, -10.365], [5.967, 2.115, -10.141], [2.063, 2.112, -10.141], [5.963, 5.919, -10.139], [2.068, 5.92, -10.139], [4.02, 4.016, -9.688], [8.031, 5.995, -8.7], [8.03, 2.034, -8.699], [4.012, 1.789, -8.456], [4.011, 6.243, -8.451], [0.002, 0.001, -7.298], [0.002, 4.015, -7.211], [4.018, 4.017, -7.088], [4.016, 0.006, -6.748], [6.146, 0.0, -5.647], [6.049, 4.015, -5.713], [1.887, 0.0, -5.646], [1.987, 4.015, -5.715], [6.022, 6.022, -4.256], [6.022, 2.007, -4.256], [2.007, 6.022, -4.256], [2.007, 2.007, -4.256], [0.0, 6.022, -2.844], [0.0, 2.007, -2.844], [4.015, 6.022, -2.844], [4.015, 2.007, -2.844], [0.0, 0.0, -1.422], [0.0, 4.015, -1.422], [4.015, 0.0, -1.422], [4.015, 4.015, -1.422], [6.022, 0.0, 0.0], [6.022, 4.015, 0.0], [2.007, 0.0, 0.0], [2.007, 4.015, 0.0], [6.022, 6.022, 1.411], [6.022, 2.007, 1.411], [2.007, 6.022, 1.411], [2.007, 2.007, 1.411], [0.0, 6.022, 2.822], [0.0, 2.007, 2.822], [4.015, 6.022, 2.822], [4.015, 2.007, 2.822], [0.0, 0.0, 4.245], [0.0, 4.015, 4.245], [4.015, 0.0, 4.245], [4.015, 4.015, 4.245], [6.025, -0.004, 5.691], [6.031, 4.011, 5.658], [2.005, -0.004, 5.691], [1.999, 4.011, 5.658], [1.979, 2.026, 7.084], [6.046, 2.026, 7.083], [6.048, 5.995, 7.084], [1.98, 5.996, 7.084], [4.012, 2.107, 8.464], [4.014, 5.909, 8.465], [8.027, 2.04, 8.539], [8.028, 5.975, 8.54], [4.017, 8.023, 9.629], [0.002, 8.023, 9.888], [8.031, 4.007, 10.048], [4.014, 4.008, 10.078], [2.159, 8.013, 11.224], [5.873, 8.015, 11.226], [6.027, 4.0, 11.521], [2.001, 3.999, 11.523], [8.029, 8.01, 12.553], [6.007, 1.869, 12.876], [6.014, 6.133, 12.876], [2.019, 1.864, 12.877], [2.014, 6.133, 12.876], [2.035, 3.998, 14.239], [5.991, 3.999, 14.239], [4.012, 6.04, 14.423], [4.012, 1.957, 14.428], [8.027, 2.03, 14.44], [8.028, 5.965, 14.444], [6.016, 8.014, 14.536], [2.011, 8.013, 14.541], [4.013, 4.002, 16.04], [8.028, 3.998, 16.071], [6.017, 5.934, 16.093], [6.02, 2.069, 16.094], [2.01, 5.932, 16.095], [2.007, 2.07, 16.095], [8.027, 8.016, 16.11], [4.015, 8.013, 16.126], [2.004, 8.015, 17.717], [6.025, 8.015, 17.72], [8.028, 5.998, 17.736], [4.015, 2.006, 17.74], [6.018, 4.0, 17.755], [8.029, 2.001, 17.742], [2.012, 3.999, 17.755], [4.016, 5.992, 17.744], [4.015, 3.999, 19.395], [2.009, 1.984, 19.381], [4.015, 8.016, 19.366], [2.005, 6.017, 19.376], [8.03, 4.003, 19.388], [6.021, 1.984, 19.381], [8.03, 8.012, 19.371], [6.025, 6.018, 19.382], [2.008, 4.004, 21.022], [8.033, 1.988, 21.018], [2.01, 8.01, 21.02], [8.036, 6.01, 21.025], [6.025, 4.0, 21.02], [4.014, 1.986, 21.023], [6.022, 8.013, 21.023], [4.011, 6.012, 21.021], [4.01, 4.004, 22.66], [2.008, 1.99, 22.66], [4.006, 8.01, 22.666], [2.011, 6.009, 22.685], [8.039, 4.001, 22.662], [6.026, 1.994, 22.653], [8.042, 8.014, 22.664], [6.022, 6.006, 22.653]]}, "structure_relaxed_in_r2scan": {"lattice_angstrom": [[8.029, 0.0, 0.0], [0.0, 8.029, 0.0], [-2.009, 1.989, 39.313]], "species": ["Pd", "Pd", "Pd", "Pd", "Pd", "Pd", "Pd", "Pd", "Cu", "Cu", "Cu", "Cu", "Cu", "Cu", "Cu", "Cu", "Pd", "Pd", "Pd", "Pd", "Pd", "Pd", "Pd", "Pd", "Al", "Al", "Al", "Al", "Al", "Pd", "As", "As", "As", "As", "Ga", "Ga", "Ga", "Ga", "As", "As", "As", "As", "Al", "Al", "Al", "Al", "As", "As", "As", "As", "Ga", "Ga", "Ga", "Ga", "As", "As", "As", "As", "Al", "Al", "Al", "Al", "As", "As", "As", "As", "Ga", "Ga", "Ga", "Ga", "As", "As", "As", "As", "Al", "Al", "Al", "Al", "As", "As", "As", "As", "Ga", "Ga", "Ga", "Ga", "As", "As", "As", "As", "Pd", "Al", "Al", "Al", "Al", "Pd", "Pd", "Pd", "Pd", "Pd", "Pd", "Pd", "Pd", "Cu", "Cu", "Cu", "Cu", "Cu", "Cu", "Cu", "Cu", "Pd", "Pd", "Pd", "Pd", "Pd", "Pd", "Pd", "Pd", "Cu", "Cu", "Cu", "Cu", "Cu", "Cu", "Cu", "Cu", "Pd", "Pd", "Pd", "Pd", "Pd", "Pd", "Pd", "Pd", "Cu", "Cu", "Cu", "Cu", "Cu", "Cu", "Cu", "Cu"], "cartesian_positions_angstrom": [[8.03, 6.027, -15.051], [6.023, 0.004, -15.043], [2.008, 0.004, -15.038], [8.03, 2.009, -15.044], [1.996, 4.018, -15.025], [6.036, 4.018, -15.019], [4.016, 1.994, -15.001], [4.016, 6.042, -14.995], [4.013, 4.015, -13.459], [6.095, 1.985, -13.401], [1.938, 1.988, -13.402], [6.1, 6.051, -13.402], [1.933, 6.048, -13.402], [8.033, 4.022, -13.37], [8.03, 8.029, -13.383], [4.018, 0.005, -13.38], [4.017, 5.986, -11.84], [4.017, 2.049, -11.839], [6.026, 4.019, -11.764], [2.008, 4.018, -11.759], [8.032, 2.009, -11.618], [1.974, 0.003, -11.662], [6.062, 0.002, -11.658], [8.032, 6.027, -11.617], [4.018, 0.002, -10.363], [5.972, 2.112, -10.167], [2.06, 2.109, -10.167], [5.976, 5.923, -10.166], [2.056, 5.926, -10.167], [4.02, 4.015, -9.691], [8.03, 6.007, -8.695], [8.031, 2.024, -8.701], [4.015, 1.789, -8.466], [4.014, 6.243, -8.468], [0.0, -0.0, -7.298], [0.002, 4.016, -7.229], [4.016, 4.015, -7.1], [4.014, 0.001, -6.764], [6.143, 0.0, -5.646], [6.047, 4.014, -5.718], [1.886, 0.0, -5.645], [1.985, 4.014, -5.718], [6.022, 6.022, -4.256], [6.022, 2.007, -4.256], [2.007, 6.022, -4.256], [2.007, 2.007, -4.256], [0.0, 6.022, -2.844], [0.0, 2.007, -2.844], [4.015, 6.022, -2.844], [4.015, 2.007, -2.844], [0.0, 0.0, -1.422], [0.0, 4.015, -1.422], [4.015, 0.0, -1.422], [4.015, 4.015, -1.422], [6.022, 0.0, 0.0], [6.022, 4.015, 0.0], [2.007, 0.0, 0.0], [2.007, 4.015, 0.0], [6.022, 6.022, 1.411], [6.022, 2.007, 1.411], [2.007, 6.022, 1.411], [2.007, 2.007, 1.411], [0.0, 6.022, 2.822], [0.0, 2.007, 2.822], [4.015, 6.022, 2.822], [4.015, 2.007, 2.822], [0.0, 0.0, 4.245], [0.0, 4.015, 4.245], [4.015, 0.0, 4.245], [4.015, 4.015, 4.245], [6.023, -0.003, 5.691], [6.033, 4.011, 5.649], [2.006, -0.003, 5.692], [1.996, 4.011, 5.649], [1.982, 2.03, 7.098], [6.044, 2.03, 7.098], [6.044, 5.992, 7.097], [1.982, 5.992, 7.097], [4.014, 2.117, 8.476], [4.014, 5.901, 8.475], [8.027, 2.036, 8.558], [8.027, 5.981, 8.558], [4.007, 8.023, 9.64], [-0.004, 8.022, 9.935], [8.029, 4.008, 10.069], [4.012, 4.009, 10.11], [2.174, 8.018, 11.236], [5.847, 8.019, 11.232], [6.035, 4.004, 11.538], [1.992, 4.003, 11.534], [8.02, 8.014, 12.575], [6.003, 1.858, 12.893], [6.01, 6.148, 12.893], [2.019, 1.858, 12.893], [2.013, 6.146, 12.892], [2.045, 4.002, 14.239], [5.978, 4.001, 14.24], [4.011, 6.046, 14.419], [4.01, 1.955, 14.427], [8.028, 2.04, 14.446], [8.028, 5.961, 14.451], [6.036, 8.016, 14.551], [1.988, 8.015, 14.551], [4.011, 4.002, 16.046], [8.031, 3.999, 16.075], [6.008, 5.928, 16.09], [6.013, 2.073, 16.091], [2.016, 5.927, 16.094], [2.011, 2.075, 16.092], [8.027, 8.018, 16.111], [4.012, 8.012, 16.114], [2.007, 8.017, 17.7], [6.016, 8.015, 17.699], [8.026, 6.001, 17.721], [4.013, 2.002, 17.728], [6.017, 4.0, 17.742], [8.027, 2.0, 17.726], [2.009, 3.999, 17.744], [4.014, 5.998, 17.736], [4.017, 3.996, 19.376], [2.005, 1.98, 19.366], [4.017, 8.018, 19.354], [2.0, 6.021, 19.358], [8.024, 4.002, 19.369], [6.022, 1.98, 19.364], [8.023, 8.014, 19.354], [6.027, 6.021, 19.366], [2.005, 4.006, 20.994], [8.027, 1.989, 21.006], [2.005, 8.009, 21.001], [8.032, 6.011, 21.009], [6.022, 4.002, 21.006], [4.014, 1.988, 21.008], [6.022, 8.012, 21.016], [4.009, 6.012, 20.998], [3.999, 4.01, 22.643], [2.005, 1.995, 22.64], [3.996, 8.004, 22.647], [2.01, 6.005, 22.67], [8.043, 4.005, 22.645], [6.022, 1.997, 22.642], [8.046, 8.009, 22.648], [6.018, 6.002, 22.639]]}}, {"contact_face": "(110)", "contact_strains_percent": [1.0, -4.7], "area_angstrom2": 48.4, "formula": "Al14As24Cu23Ga13Pd28", "electron_barrier_eV": 0.94, "hole_barrier_eV": 0.8, "interface_energy_J_per_m2": -0.03, "depth_of_the_deepest_atom_whose_bonding_differs_from_the_bulks_angstrom": 4.3, "k_mesh": [6, 4, 1], "largest_force_eV_per_angstrom": 0.061, "relaxation_settled": true, "thickest_mixed_layer_angstrom": 2.7, "contact_atoms": 51, "contact_atoms_over_3.6_angstrom_from_the_semiconductors": 21, "structure_from_the_learned_potential": {"lattice_angstrom": [[4.015, 4.015, 0.0], [-8.029, 4.015, 0.0], [-1.686, 0.931, 37.206]], "species": ["Cu", "Cu", "Pd", "Pd", "Pd", "Pd", "Cu", "Cu", "Al", "Al", "Cu", "Pd", "Pd", "Cu", "Pd", "Pd", "As", "Pd", "As", "As", "Ga", "Ga", "Ga", "As", "As", "As", "Al", "Al", "Al", "As", "As", "As", "Ga", "Ga", "Ga", "As", "As", "As", "Al", "Al", "Al", "As", "As", "As", "Ga", "Ga", "Ga", "As", "As", "As", "Al", "Al", "Al", "As", "As", "As", "Ga", "Ga", "Ga", "As", "As", "As", "Cu", "Pd", "Al", "Pd", "Pd", "Al", "Al", "Cu", "Pd", "Pd", "Pd", "Pd", "Cu", "Cu", "Ga", "Cu", "Pd", "Pd", "Pd", "Pd", "Cu", "Cu", "Cu", "Cu", "Pd", "Pd", "Pd", "Pd", "Cu", "Cu", "Cu", "Cu", "Pd", "Pd", "Pd", "Pd", "Cu", "Cu", "Cu", "Cu"], "cartesian_positions_angstrom": [[-3.888, 5.824, -13.067], [-5.917, 3.824, -13.033], [-1.374, 5.331, -12.94], [-3.418, 3.301, -12.907], [1.624, 2.338, -12.911], [-0.393, 0.3, -12.882], [-0.89, 2.806, -12.511], [1.124, 4.833, -12.436], [-2.362, 4.287, -10.938], [0.618, 1.347, -10.845], [-4.445, 2.328, -10.74], [-4.914, 4.851, -10.857], [-2.94, 6.878, -10.812], [2.563, 3.373, -10.69], [0.076, 3.845, -10.229], [-1.921, 1.881, -10.153], [-4.346, 6.132, -8.733], [-2.041, 5.261, -8.726], [-0.086, 1.981, -8.481], [-3.692, 1.988, -8.474], [-4.007, 4.095, -7.187], [0.004, 3.985, -7.052], [-4.052, 7.982, -7.1], [-6.012, 4.008, -5.724], [2.009, 4.005, -5.639], [-2.034, 4.04, -5.67], [-2.007, 6.022, -4.256], [2.007, 2.007, -4.256], [-2.007, 2.007, -4.256], [0.0, 6.022, -2.844], [-4.015, 6.022, -2.844], [0.0, 2.007, -2.844], [-4.015, 4.015, -1.422], [0.0, 0.0, -1.422], [0.0, 4.015, -1.422], [-6.022, 4.015, 0.0], [2.007, 4.015, 0.0], [-2.007, 4.015, 0.0], [-2.007, 6.022, 1.411], [2.007, 2.007, 1.411], [-2.007, 2.007, 1.411], [0.0, 6.022, 2.822], [-4.015, 6.022, 2.822], [0.0, 2.007, 2.822], [-4.015, 4.015, 4.245], [0.0, 0.0, 4.245], [0.0, 4.015, 4.245], [-6.02, 4.006, 5.672], [2.008, 4.017, 5.681], [-2.008, 4.014, 5.672], [2.004, 1.998, 7.076], [-1.988, 6.018, 7.083], [-2.028, 2.014, 7.086], [-4.002, 5.979, 8.48], [-0.015, 2.024, 8.488], [-0.003, 6.016, 8.548], [-4.004, 8.006, 9.825], [-3.976, 4.017, 9.976], [-0.01, 3.997, 9.975], [-6.075, 4.16, 11.258], [-1.989, 3.821, 11.442], [2.082, 3.939, 11.422], [-1.278, 2.028, 12.867], [1.532, 1.878, 13.015], [-6.015, 3.16, 13.45], [-1.65, 4.763, 13.653], [-3.594, 2.822, 13.779], [-4.143, 5.298, 13.585], [0.833, 4.36, 13.533], [3.51, 3.813, 13.519], [-0.131, 3.213, 15.439], [-2.05, 1.264, 15.525], [-5.13, 4.274, 15.625], [-3.142, 6.359, 15.576], [2.359, 2.759, 15.431], [-0.61, 5.738, 15.938], [0.446, 0.83, 15.528], [-2.583, 3.813, 15.998], [-3.596, 2.75, 18.091], [1.43, 1.755, 17.654], [-1.582, 4.769, 18.13], [3.409, 3.774, 17.617], [0.882, 4.265, 17.68], [-6.112, 3.241, 17.826], [-1.091, 2.293, 17.742], [-4.072, 5.274, 17.798], [-5.072, 4.248, 19.952], [-0.047, 3.232, 19.919], [-3.069, 6.234, 19.981], [-2.062, 1.219, 19.896], [-0.544, 5.749, 20.327], [0.444, 0.713, 19.81], [-2.563, 3.716, 20.331], [2.464, 2.737, 19.821], [1.44, 1.733, 22.0], [-1.554, 4.744, 22.477], [3.464, 3.739, 22.004], [-3.57, 2.723, 22.494], [-6.055, 3.235, 22.085], [-1.075, 2.236, 22.094], [-4.073, 5.22, 22.117], [0.95, 4.252, 22.075]]}, "structure_relaxed_in_r2scan": {"lattice_angstrom": [[4.015, 4.015, 0.0], [-8.029, 4.015, 0.0], [-1.68, 0.931, 37.201]], "species": ["Cu", "Cu", "Pd", "Pd", "Pd", "Pd", "Cu", "Cu", "Al", "Al", "Cu", "Pd", "Pd", "Cu", "Pd", "Pd", "As", "Pd", "As", "As", "Ga", "Ga", "Ga", "As", "As", "As", "Al", "Al", "Al", "As", "As", "As", "Ga", "Ga", "Ga", "As", "As", "As", "Al", "Al", "Al", "As", "As", "As", "Ga", "Ga", "Ga", "As", "As", "As", "Al", "Al", "Al", "As", "As", "As", "Ga", "Ga", "Ga", "As", "As", "As", "Cu", "Pd", "Al", "Pd", "Pd", "Al", "Al", "Cu", "Pd", "Pd", "Pd", "Pd", "Cu", "Cu", "Ga", "Cu", "Pd", "Pd", "Pd", "Pd", "Cu", "Cu", "Cu", "Cu", "Pd", "Pd", "Pd", "Pd", "Cu", "Cu", "Cu", "Cu", "Pd", "Pd", "Pd", "Pd", "Cu", "Cu", "Cu", "Cu"], "cartesian_positions_angstrom": [[-3.9, 5.815, -13.053], [-5.932, 3.822, -13.025], [-1.39, 5.33, -12.929], [-3.432, 3.298, -12.904], [1.615, 2.328, -12.908], [-0.398, 0.291, -12.866], [-0.906, 2.799, -12.521], [1.122, 4.829, -12.438], [-2.38, 4.286, -10.935], [0.62, 1.349, -10.85], [-4.443, 2.316, -10.74], [-4.922, 4.844, -10.868], [-2.944, 6.864, -10.816], [2.558, 3.362, -10.699], [0.059, 3.841, -10.274], [-1.92, 1.873, -10.154], [-4.381, 6.113, -8.718], [-2.051, 5.255, -8.708], [-0.017, 2.019, -8.476], [-3.704, 1.986, -8.458], [-4.014, 4.089, -7.194], [-0.003, 3.997, -7.032], [-4.052, 7.985, -7.131], [-6.02, 4.016, -5.722], [2.022, 4.007, -5.641], [-2.044, 4.025, -5.651], [-2.007, 6.022, -4.256], [2.007, 2.007, -4.256], [-2.007, 2.007, -4.256], [0.0, 6.022, -2.844], [-4.015, 6.022, -2.844], [0.0, 2.007, -2.844], [-4.015, 4.015, -1.422], [0.0, 0.0, -1.422], [0.0, 4.015, -1.422], [-6.022, 4.015, 0.0], [2.007, 4.015, 0.0], [-2.007, 4.015, 0.0], [-2.007, 6.022, 1.411], [2.007, 2.007, 1.411], [-2.007, 2.007, 1.411], [0.0, 6.022, 2.822], [-4.015, 6.022, 2.822], [0.0, 2.007, 2.822], [-4.015, 4.015, 4.245], [0.0, 0.0, 4.245], [0.0, 4.015, 4.245], [-6.015, 4.01, 5.67], [2.011, 4.018, 5.677], [-2.006, 4.014, 5.663], [2.027, 2.0, 7.088], [-1.968, 6.016, 7.088], [-2.003, 2.019, 7.093], [-3.976, 5.983, 8.498], [0.01, 2.04, 8.506], [0.025, 6.027, 8.548], [-3.97, 8.022, 9.851], [-3.944, 4.016, 10.001], [0.024, 4.02, 10.003], [-6.036, 4.144, 11.283], [-1.958, 3.798, 11.442], [2.132, 3.989, 11.442], [-1.283, 2.034, 12.919], [1.54, 1.885, 13.057], [-6.024, 3.141, 13.472], [-1.646, 4.741, 13.666], [-3.607, 2.801, 13.796], [-4.141, 5.272, 13.611], [0.842, 4.35, 13.568], [3.502, 3.804, 13.566], [-0.109, 3.19, 15.473], [-2.04, 1.233, 15.558], [-5.114, 4.24, 15.664], [-3.133, 6.333, 15.599], [2.377, 2.729, 15.498], [-0.597, 5.709, 15.944], [0.456, 0.802, 15.591], [-2.571, 3.79, 15.993], [-3.588, 2.733, 18.083], [1.442, 1.736, 17.703], [-1.57, 4.749, 18.124], [3.422, 3.751, 17.664], [0.901, 4.24, 17.717], [-6.103, 3.219, 17.858], [-1.086, 2.275, 17.776], [-4.061, 5.254, 17.824], [-5.069, 4.231, 19.966], [-0.039, 3.213, 19.944], [-3.059, 6.218, 20.004], [-2.052, 1.203, 19.908], [-0.536, 5.735, 20.317], [0.449, 0.696, 19.846], [-2.558, 3.699, 20.326], [2.473, 2.722, 19.855], [1.439, 1.728, 22.011], [-1.556, 4.739, 22.471], [3.467, 3.722, 22.02], [-3.571, 2.713, 22.495], [-6.054, 3.23, 22.098], [-1.08, 2.221, 22.105], [-4.075, 5.205, 22.13], [0.954, 4.249, 22.092]]}}, {"contact_face": "(100)", "contact_strains_percent": [-4.7, -4.7], "area_angstrom2": 80.6, "formula": "Al25As39Cu40Ga21Pd51", "electron_barrier_eV": 0.94, "hole_barrier_eV": 0.8, "interface_energy_J_per_m2": 0.13, "depth_of_the_deepest_atom_whose_bonding_differs_from_the_bulks_angstrom": 5.8, "k_mesh": [4, 4, 1], "largest_force_eV_per_angstrom": 0.055, "relaxation_settled": true, "thickest_mixed_layer_angstrom": 5.1, "contact_atoms": 91, "contact_atoms_over_3.6_angstrom_from_the_semiconductors": 40, "structure_from_the_learned_potential": {"lattice_angstrom": [[4.015, 8.029, 0.0], [-8.029, 4.015, 0.0], [-0.367, 3.557, 38.503]], "species": ["Pd", "Pd", "Pd", "Pd", "Pd", "Pd", "Pd", "Pd", "Pd", "Pd", "Al", "Cu", "Cu", "Cu", "Cu", "Cu", "Cu", "Cu", "Cu", "Cu", "Cu", "Pd", "Al", "Al", "Pd", "Pd", "Pd", "Pd", "As", "Al", "Al", "Pd", "Pd", "Pd", "As", "Pd", "Pd", "As", "As", "Pd", "Ga", "Ga", "Ga", "Ga", "Ga", "As", "As", "As", "As", "As", "Al", "Al", "Al", "Al", "Al", "As", "As", "As", "As", "As", "Ga", "Ga", "Ga", "Ga", "Ga", "As", "As", "As", "As", "As", "Al", "Al", "Al", "Al", "Al", "As", "As", "As", "As", "As", "Ga", "Ga", "Ga", "Ga", "Ga", "As", "As", "As", "As", "As", "Al", "Al", "Al", "Al", "Al", "As", "As", "As", "As", "As", "Ga", "Ga", "Ga", "Ga", "Ga", "As", "As", "As", "As", "As", "Pd", "Pd", "Al", "Al", "Al", "Al", "Pd", "Pd", "Pd", "Pd", "Pd", "Pd", "Pd", "Ga", "Pd", "Cu", "Cu", "Cu", "Cu", "Cu", "Cu", "Cu", "Cu", "Cu", "Cu", "Al", "Pd", "Pd", "Pd", "Pd", "Pd", "Pd", "Pd", "Pd", "Pd", "Pd", "Cu", "Cu", "Cu", "Cu", "Cu", "Cu", "Cu", "Cu", "Cu", "Cu", "Pd", "Pd", "Pd", "Pd", "Pd", "Pd", "Pd", "Pd", "Pd", "Pd", "Cu", "Cu", "Cu", "Cu", "Cu", "Cu", "Cu", "Cu", "Cu", "Cu"], "cartesian_positions_angstrom": [[-0.179, 5.589, -14.298], [3.106, 8.016, -14.339], [2.667, 5.199, -14.348], [-6.208, 3.643, -14.261], [-0.54, 2.774, -14.19], [-5.78, 6.405, -14.16], [-2.604, 8.824, -14.289], [0.232, 8.463, -14.299], [-2.986, 6.01, -14.09], [-3.368, 3.256, -14.066], [-1.101, 10.025, -12.818], [1.456, 6.789, -12.756], [1.038, 4.07, -12.592], [-1.249, 7.31, -12.609], [-1.582, 4.41, -12.508], [-4.205, 7.836, -12.577], [-2.106, 1.442, -12.623], [0.653, 1.093, -12.507], [-4.751, 4.802, -12.428], [-3.777, 10.423, -12.536], [-3.309, 3.081, -11.377], [-2.92, 6.155, -11.163], [0.396, 8.265, -10.946], [2.576, 5.294, -10.953], [-5.77, 6.613, -10.88], [-0.552, 2.638, -10.8], [0.03, 5.732, -10.805], [2.868, 7.826, -10.874], [-1.455, 10.289, -10.263], [-7.036, 4.637, -9.915], [-1.885, 4.356, -9.73], [-3.672, 10.189, -9.169], [-4.525, 4.479, -9.428], [-1.497, 7.968, -9.316], [-4.018, 6.942, -9.132], [-3.208, 1.944, -8.968], [2.046, 4.498, -8.676], [-0.741, 1.895, -8.403], [0.062, 6.051, -8.368], [-2.425, 5.643, -7.724], [-4.04, 11.706, -7.183], [0.127, 8.353, -7.182], [-0.066, 3.85, -7.01], [-4.046, 3.594, -7.142], [-3.936, 8.794, -7.091], [-6.047, 3.987, -5.721], [2.058, 4.026, -5.712], [2.044, 8.009, -5.658], [-2.067, 4.019, -5.603], [-1.952, 8.074, -5.733], [-2.007, 10.037, -4.256], [-6.022, 6.022, -4.256], [2.007, 6.022, -4.256], [-2.007, 2.007, -4.256], [-2.007, 6.022, -4.256], [0.0, 10.037, -2.844], [-4.015, 6.022, -2.844], [-4.015, 10.037, -2.844], [0.0, 2.007, -2.844], [0.0, 6.022, -2.844], [-4.015, 4.015, -1.422], [-4.015, 8.029, -1.422], [0.0, 0.0, -1.422], [0.0, 4.015, -1.422], [0.0, 8.029, -1.422], [-6.022, 4.015, 0.0], [2.007, 4.015, 0.0], [2.007, 8.029, 0.0], [-2.007, 4.015, 0.0], [-2.007, 8.029, 0.0], [-2.007, 10.037, 1.411], [-6.022, 6.022, 1.411], [2.007, 6.022, 1.411], [-2.007, 2.007, 1.411], [-2.007, 6.022, 1.411], [0.0, 10.037, 2.822], [-4.015, 6.022, 2.822], [-4.015, 10.037, 2.822], [0.0, 2.007, 2.822], [0.0, 6.022, 2.822], [-4.015, 4.015, 4.245], [-4.015, 8.029, 4.245], [0.0, 0.0, 4.245], [0.0, 4.015, 4.245], [0.0, 8.029, 4.245], [-6.021, 3.978, 5.675], [2.006, 4.049, 5.661], [2.014, 8.025, 5.678], [-2.012, 4.017, 5.693], [-2.007, 8.011, 5.666], [-6.022, 6.029, 6.998], [-2.042, 1.997, 7.09], [-1.968, 6.033, 7.102], [-2.039, 9.989, 7.098], [2.01, 6.037, 7.114], [-4.035, 6.044, 8.422], [0.028, 2.032, 8.429], [-0.042, 9.905, 8.518], [-4.029, 10.039, 8.561], [0.026, 6.04, 8.586], [-4.028, 3.982, 9.732], [0.017, 0.101, 9.909], [-4.18, 7.983, 9.921], [0.091, 3.976, 9.921], [0.129, 7.97, 10.124], [-2.042, 3.945, 11.138], [-5.972, 4.024, 11.229], [2.156, 8.27, 11.488], [1.856, 4.206, 11.742], [-1.281, 7.792, 12.233], [-3.758, 7.728, 12.291], [3.034, 6.264, 12.465], [-2.765, 2.343, 12.848], [-5.363, 5.731, 12.932], [-2.313, 10.162, 12.763], [-2.515, 5.499, 12.93], [2.348, 8.593, 14.078], [-0.516, 9.233, 14.168], [-6.987, 4.189, 14.107], [-1.179, 3.613, 14.219], [1.62, 3.517, 14.227], [-4.085, 4.02, 14.326], [-0.74, 6.43, 14.355], [1.774, 6.107, 14.542], [-3.662, 9.394, 14.718], [-3.763, 6.73, 14.758], [-2.811, 2.292, 15.872], [-0.121, 1.911, 15.88], [-1.763, 10.785, 15.924], [-5.567, 5.532, 15.898], [-2.366, 5.108, 15.96], [-2.002, 7.961, 16.033], [0.733, 7.726, 16.069], [3.45, 7.332, 16.076], [0.27, 4.743, 16.089], [-5.095, 8.253, 16.355], [-4.127, 3.949, 17.52], [-3.71, 6.668, 17.555], [-3.334, 9.588, 17.61], [-0.507, 9.264, 17.645], [-1.348, 3.508, 17.692], [-6.939, 4.351, 17.714], [1.387, 3.056, 17.742], [1.87, 6.011, 17.715], [-0.902, 6.368, 17.693], [2.3, 8.846, 17.755], [-1.682, 10.811, 19.325], [-2.131, 7.988, 19.251], [-2.567, 5.108, 19.308], [-2.984, 2.403, 19.38], [3.516, 7.19, 19.331], [-4.911, 8.32, 19.241], [-5.28, 5.502, 19.313], [0.641, 7.646, 19.326], [0.229, 4.738, 19.328], [-0.161, 1.927, 19.444], [-3.334, 9.546, 20.906], [-3.728, 6.777, 20.931], [-4.149, 3.975, 21.062], [-0.562, 9.169, 21.006], [1.888, 5.946, 20.877], [1.522, 3.168, 20.934], [-6.923, 4.332, 21.001], [-0.958, 6.388, 20.921], [-1.348, 3.587, 21.025], [2.258, 8.739, 21.012], [-1.799, 10.722, 22.637], [-2.193, 7.947, 22.647], [-2.535, 5.257, 22.646], [-2.952, 2.336, 22.609], [3.478, 7.048, 22.597], [-4.908, 8.401, 22.632], [-5.324, 5.648, 22.624], [0.664, 7.486, 22.606], [0.318, 4.832, 22.565], [-0.091, 1.954, 22.544]]}, "structure_relaxed_in_r2scan": {"lattice_angstrom": [[4.015, 8.029, 0.0], [-8.029, 4.015, 0.0], [-0.371, 3.555, 38.456]], "species": ["Pd", "Pd", "Pd", "Pd", "Pd", "Pd", "Pd", "Pd", "Pd", "Pd", "Al", "Cu", "Cu", "Cu", "Cu", "Cu", "Cu", "Cu", "Cu", "Cu", "Cu", "Pd", "Al", "Al", "Pd", "Pd", "Pd", "Pd", "As", "Al", "Al", "Pd", "Pd", "Pd", "As", "Pd", "Pd", "As", "As", "Pd", "Ga", "Ga", "Ga", "Ga", "Ga", "As", "As", "As", "As", "As", "Al", "Al", "Al", "Al", "Al", "As", "As", "As", "As", "As", "Ga", "Ga", "Ga", "Ga", "Ga", "As", "As", "As", "As", "As", "Al", "Al", "Al", "Al", "Al", "As", "As", "As", "As", "As", "Ga", "Ga", "Ga", "Ga", "Ga", "As", "As", "As", "As", "As", "Al", "Al", "Al", "Al", "Al", "As", "As", "As", "As", "As", "Ga", "Ga", "Ga", "Ga", "Ga", "As", "As", "As", "As", "As", "Pd", "Pd", "Al", "Al", "Al", "Al", "Pd", "Pd", "Pd", "Pd", "Pd", "Pd", "Pd", "Ga", "Pd", "Cu", "Cu", "Cu", "Cu", "Cu", "Cu", "Cu", "Cu", "Cu", "Cu", "Al", "Pd", "Pd", "Pd", "Pd", "Pd", "Pd", "Pd", "Pd", "Pd", "Pd", "Cu", "Cu", "Cu", "Cu", "Cu", "Cu", "Cu", "Cu", "Cu", "Cu", "Pd", "Pd", "Pd", "Pd", "Pd", "Pd", "Pd", "Pd", "Pd", "Pd", "Cu", "Cu", "Cu", "Cu", "Cu", "Cu", "Cu", "Cu", "Cu", "Cu"], "cartesian_positions_angstrom": [[-0.175, 5.596, -14.304], [3.101, 8.03, -14.331], [2.664, 5.206, -14.323], [-6.199, 3.651, -14.256], [-0.532, 2.783, -14.17], [-5.777, 6.412, -14.151], [-2.587, 8.829, -14.271], [0.247, 8.474, -14.304], [-2.973, 6.019, -14.087], [-3.355, 3.26, -14.055], [-1.09, 10.044, -12.809], [1.45, 6.811, -12.767], [1.039, 4.072, -12.608], [-1.225, 7.309, -12.617], [-1.577, 4.422, -12.514], [-4.197, 7.816, -12.593], [-2.098, 1.454, -12.631], [0.656, 1.091, -12.512], [-4.722, 4.816, -12.444], [-3.781, 10.441, -12.568], [-3.282, 3.101, -11.36], [-2.896, 6.162, -11.174], [0.428, 8.286, -10.965], [2.598, 5.321, -11.02], [-5.787, 6.606, -10.913], [-0.576, 2.644, -10.8], [0.056, 5.731, -10.842], [2.884, 7.831, -10.889], [-1.442, 10.322, -10.259], [-7.035, 4.633, -9.933], [-1.879, 4.413, -9.714], [-3.667, 10.168, -9.143], [-4.535, 4.534, -9.445], [-1.447, 8.012, -9.349], [-4.012, 7.023, -9.165], [-3.191, 2.005, -8.962], [2.037, 4.526, -8.768], [-0.722, 1.902, -8.383], [0.012, 6.008, -8.371], [-2.487, 5.714, -7.719], [-4.041, 11.713, -7.186], [0.098, 8.351, -7.213], [-0.07, 3.87, -6.993], [-4.012, 3.659, -7.153], [-3.968, 8.757, -7.081], [-6.029, 3.993, -5.727], [2.051, 4.018, -5.692], [2.021, 8.006, -5.672], [-2.07, 4.01, -5.577], [-1.968, 8.064, -5.733], [-2.007, 10.037, -4.256], [-6.022, 6.022, -4.256], [2.007, 6.022, -4.256], [-2.007, 2.007, -4.256], [-2.007, 6.022, -4.256], [0.0, 10.037, -2.844], [-4.015, 6.022, -2.844], [-4.015, 10.037, -2.844], [0.0, 2.007, -2.844], [0.0, 6.022, -2.844], [-4.015, 4.015, -1.422], [-4.015, 8.029, -1.422], [0.0, 0.0, -1.422], [0.0, 4.015, -1.422], [0.0, 8.029, -1.422], [-6.022, 4.015, 0.0], [2.007, 4.015, 0.0], [2.007, 8.029, 0.0], [-2.007, 4.015, 0.0], [-2.007, 8.029, 0.0], [-2.007, 10.037, 1.411], [-6.022, 6.022, 1.411], [2.007, 6.022, 1.411], [-2.007, 2.007, 1.411], [-2.007, 6.022, 1.411], [0.0, 10.037, 2.822], [-4.015, 6.022, 2.822], [-4.015, 10.037, 2.822], [0.0, 2.007, 2.822], [0.0, 6.022, 2.822], [-4.015, 4.015, 4.245], [-4.015, 8.029, 4.245], [0.0, 0.0, 4.245], [0.0, 4.015, 4.245], [0.0, 8.029, 4.245], [-6.022, 3.976, 5.67], [2.005, 4.041, 5.657], [2.01, 8.024, 5.672], [-2.014, 4.017, 5.687], [-2.009, 8.017, 5.664], [-6.018, 6.022, 7.008], [-2.044, 1.996, 7.092], [-1.98, 6.033, 7.106], [-2.038, 9.993, 7.109], [2.005, 6.032, 7.112], [-4.037, 6.039, 8.444], [0.023, 2.029, 8.418], [-0.039, 9.907, 8.526], [-4.036, 10.038, 8.564], [0.02, 6.039, 8.576], [-4.037, 3.974, 9.761], [-0.004, 0.099, 9.902], [-4.235, 7.984, 9.933], [0.072, 3.971, 9.906], [0.124, 7.969, 10.132], [-2.036, 3.956, 11.135], [-6.008, 4.014, 11.223], [2.148, 8.279, 11.476], [1.846, 4.171, 11.702], [-1.273, 7.781, 12.234], [-3.756, 7.728, 12.31], [3.022, 6.258, 12.491], [-2.764, 2.335, 12.846], [-5.355, 5.719, 12.925], [-2.371, 10.134, 12.726], [-2.495, 5.509, 12.931], [2.352, 8.577, 14.096], [-0.541, 9.27, 14.148], [-6.971, 4.177, 14.117], [-1.188, 3.593, 14.239], [1.644, 3.525, 14.233], [-4.064, 4.051, 14.339], [-0.729, 6.427, 14.38], [1.791, 6.098, 14.597], [-3.633, 9.405, 14.737], [-3.752, 6.738, 14.768], [-2.819, 2.284, 15.874], [-0.105, 1.909, 15.881], [-1.754, 10.79, 15.94], [-5.565, 5.543, 15.905], [-2.352, 5.122, 15.968], [-1.989, 7.966, 16.056], [0.729, 7.745, 16.07], [3.466, 7.349, 16.081], [0.273, 4.732, 16.101], [-5.089, 8.258, 16.369], [-4.121, 3.958, 17.494], [-3.701, 6.684, 17.56], [-3.333, 9.597, 17.618], [-0.502, 9.264, 17.653], [-1.343, 3.514, 17.676], [-6.932, 4.352, 17.708], [1.396, 3.054, 17.745], [1.875, 6.022, 17.703], [-0.893, 6.368, 17.699], [2.299, 8.85, 17.744], [-1.66, 10.828, 19.322], [-2.125, 7.997, 19.244], [-2.572, 5.095, 19.301], [-2.975, 2.41, 19.374], [3.518, 7.202, 19.319], [-4.915, 8.33, 19.237], [-5.274, 5.496, 19.306], [0.651, 7.646, 19.326], [0.241, 4.734, 19.318], [-0.164, 1.935, 19.43], [-3.327, 9.558, 20.884], [-3.729, 6.78, 20.899], [-4.146, 3.977, 21.068], [-0.553, 9.173, 20.994], [1.898, 5.951, 20.855], [1.517, 3.17, 20.918], [-6.924, 4.348, 20.982], [-0.953, 6.385, 20.892], [-1.338, 3.59, 21.013], [2.27, 8.746, 21.0], [-1.806, 10.732, 22.602], [-2.194, 7.946, 22.604], [-2.52, 5.276, 22.606], [-2.94, 2.333, 22.575], [3.484, 7.057, 22.573], [-4.9, 8.399, 22.598], [-5.318, 5.66, 22.592], [0.668, 7.484, 22.566], [0.322, 4.839, 22.535], [-0.087, 1.958, 22.532]]}}, {"contact_face": "(100)", "contact_strains_percent": [0.4, 0.4], "area_angstrom2": 80.6, "formula": "Al25As43Cu36Ga21Pd48", "electron_barrier_eV": 0.93, "hole_barrier_eV": 0.81, "interface_energy_J_per_m2": 0.33, "k_mesh": [4, 4, 1], "largest_force_eV_per_angstrom": 0.052, "relaxation_settled": true, "thickest_mixed_layer_angstrom": 3.0, "contact_atoms": 84, "contact_atoms_over_3.6_angstrom_from_the_semiconductors": 46, "structure_from_the_learned_potential": {"lattice_angstrom": [[4.015, 8.029, 0.0], [-8.029, 4.015, 0.0], [-4.14, -0.89, 38.546]], "species": ["Pd", "Pd", "Pd", "Pd", "Pd", "Pd", "Pd", "Pd", "Pd", "Cu", "Cu", "Cu", "Cu", "Cu", "Cu", "Cu", "Cu", "Cu", "As", "As", "Pd", "Pd", "Pd", "Pd", "Pd", "Pd", "Pd", "Pd", "Ga", "As", "Pd", "Al", "Al", "Al", "Al", "Al", "Pd", "As", "As", "As", "As", "As", "Ga", "Ga", "Ga", "Ga", "Ga", "As", "As", "As", "As", "As", "Al", "Al", "Al", "Al", "Al", "As", "As", "As", "As", "As", "Ga", "Ga", "Ga", "Ga", "Ga", "As", "As", "As", "As", "As", "Al", "Al", "Al", "Al", "Al", "As", "As", "As", "As", "As", "Ga", "Ga", "Ga", "Ga", "Ga", "As", "As", "As", "As", "As", "Al", "Al", "Al", "Al", "Al", "As", "As", "As", "As", "As", "Ga", "Ga", "Ga", "Ga", "Ga", "As", "As", "As", "As", "As", "Pd", "Pd", "Al", "Al", "Al", "Al", "Al", "Pd", "Pd", "Pd", "Pd", "Pd", "Pd", "Pd", "Pd", "Pd", "Cu", "Cu", "Cu", "Cu", "Cu", "Cu", "Cu", "Cu", "Cu", "Pd", "Pd", "Pd", "Pd", "Pd", "Pd", "Pd", "Pd", "Pd", "Cu", "Cu", "Cu", "Cu", "Cu", "Cu", "Cu", "Cu", "Cu", "Pd", "Pd", "Pd", "Pd", "Pd", "Pd", "Pd", "Pd", "Pd", "Cu", "Cu", "Cu", "Cu", "Cu", "Cu", "Cu", "Cu", "Cu"], "cartesian_positions_angstrom": [[-5.861, 3.263, -15.36], [-3.132, 1.838, -15.327], [-1.778, 4.68, -15.236], [-0.433, 0.59, -15.278], [-4.377, 5.997, -15.236], [-3.12, 8.708, -15.151], [-0.353, 7.392, -15.132], [0.885, 3.378, -15.154], [2.267, 5.998, -15.065], [-3.845, 3.774, -13.946], [-6.459, 5.214, -13.863], [-1.237, 2.617, -13.817], [-2.305, 6.71, -13.719], [1.686, 8.078, -13.648], [-1.132, 9.462, -13.672], [-5.066, 7.989, -13.654], [0.094, 5.376, -13.58], [-3.64, 10.767, -13.598], [-4.312, 5.818, -12.691], [0.742, 3.232, -12.582], [-3.106, 2.017, -12.154], [2.333, 6.049, -12.174], [-2.245, 4.623, -12.085], [-0.418, 7.426, -12.045], [-2.97, 8.596, -12.044], [-5.575, 3.646, -11.933], [-0.242, 0.906, -11.942], [-5.349, 7.595, -10.964], [-3.579, 10.696, -10.9], [1.682, 8.054, -10.857], [0.082, 4.732, -10.794], [-1.072, 9.506, -10.713], [-1.894, 6.36, -10.331], [-1.695, 2.718, -10.201], [-6.203, 5.398, -10.185], [2.022, 5.775, -9.63], [-3.911, 4.186, -9.628], [-4.016, 6.604, -9.106], [0.215, 9.849, -8.644], [0.059, 2.034, -8.548], [-3.92, 10.166, -8.46], [-0.149, 5.952, -8.447], [-4.065, 3.876, -7.177], [-3.982, 8.072, -7.127], [-0.061, 0.085, -7.083], [0.002, 3.97, -7.036], [0.034, 7.989, -7.06], [-6.029, 4.034, -5.705], [2.042, 4.018, -5.678], [2.004, 8.028, -5.628], [-2.061, 4.0, -5.694], [-1.999, 8.024, -5.684], [-2.007, 10.037, -4.256], [-6.022, 6.022, -4.256], [2.007, 6.022, -4.256], [-2.007, 2.007, -4.256], [-2.007, 6.022, -4.256], [0.0, 10.037, -2.844], [-4.015, 6.022, -2.844], [-4.015, 10.037, -2.844], [0.0, 2.007, -2.844], [0.0, 6.022, -2.844], [-4.015, 4.015, -1.422], [-4.015, 8.029, -1.422], [0.0, 0.0, -1.422], [0.0, 4.015, -1.422], [0.0, 8.029, -1.422], [-6.022, 4.015, 0.0], [2.007, 4.015, 0.0], [2.007, 8.029, 0.0], [-2.007, 4.015, 0.0], [-2.007, 8.029, 0.0], [-2.007, 10.037, 1.411], [-6.022, 6.022, 1.411], [2.007, 6.022, 1.411], [-2.007, 2.007, 1.411], [-2.007, 6.022, 1.411], [0.0, 10.037, 2.822], [-4.015, 6.022, 2.822], [-4.015, 10.037, 2.822], [0.0, 2.007, 2.822], [0.0, 6.022, 2.822], [-4.015, 4.015, 4.245], [-4.015, 8.029, 4.245], [0.0, 0.0, 4.245], [0.0, 4.015, 4.245], [0.0, 8.029, 4.245], [-6.016, 4.007, 5.686], [2.007, 3.973, 5.68], [2.0, 8.047, 5.66], [-2.006, 3.999, 5.669], [-2.005, 8.059, 5.685], [2.024, 6.017, 7.012], [-2.036, 6.023, 7.036], [-2.027, 2.006, 7.104], [-6.042, 5.987, 7.126], [-1.947, 10.058, 7.135], [0.002, 6.054, 8.381], [-4.023, 10.066, 8.448], [-4.0, 5.991, 8.509], [-0.05, 1.938, 8.548], [-3.96, 2.046, 8.622], [-0.031, 4.079, 9.766], [-4.009, 8.062, 9.823], [0.074, 7.958, 9.918], [3.873, 7.935, 10.01], [-4.013, 4.083, 10.07], [-6.082, 7.764, 11.147], [-1.981, 8.117, 11.213], [-6.158, 3.828, 11.528], [1.936, 7.726, 11.558], [-1.645, 4.118, 11.663], [0.335, 5.546, 12.478], [-3.903, 4.518, 12.566], [-1.841, 1.883, 12.653], [-6.426, 5.89, 12.909], [-1.363, 9.852, 12.925], [-2.552, 6.797, 13.134], [-5.417, 8.622, 13.312], [2.19, 6.848, 14.032], [-0.477, 7.814, 14.21], [-1.782, 4.89, 14.364], [-5.976, 3.767, 14.361], [-3.365, 2.404, 14.417], [-0.414, 1.118, 14.422], [-3.252, 9.043, 14.389], [0.675, 3.624, 14.498], [-4.598, 6.526, 14.487], [0.246, 5.874, 15.78], [-2.389, 7.051, 15.848], [-5.371, 8.673, 15.879], [-3.912, 4.463, 15.924], [-3.977, 11.044, 15.879], [-1.283, 9.688, 15.892], [1.478, 8.48, 15.91], [-1.318, 2.924, 16.01], [-6.536, 5.74, 16.036], [-1.817, 5.065, 17.314], [-4.515, 6.566, 17.336], [-3.257, 9.061, 17.383], [-5.945, 3.666, 17.35], [0.742, 3.798, 17.373], [-0.493, 7.78, 17.416], [2.098, 6.521, 17.469], [-3.342, 2.397, 17.41], [-0.522, 0.975, 17.438], [-3.935, 4.482, 18.745], [-1.269, 2.999, 18.816], [-6.517, 5.764, 18.791], [-1.282, 9.761, 18.93], [1.47, 8.534, 18.968], [-3.86, 11.051, 18.961], [-2.488, 7.064, 18.845], [0.096, 5.768, 18.906], [-5.294, 8.479, 18.888], [-3.277, 2.513, 20.381], [-0.472, 1.098, 20.394], [-5.865, 3.816, 20.373], [-0.538, 7.781, 20.386], [2.088, 6.462, 20.384], [-3.245, 9.012, 20.377], [-1.934, 5.009, 20.272], [0.725, 3.702, 20.308], [-4.542, 6.431, 20.296], [-3.871, 4.521, 21.908], [-1.245, 3.119, 21.884], [-6.484, 5.854, 21.876], [-1.239, 9.8, 21.844], [1.47, 8.549, 21.834], [-3.871, 11.07, 21.81], [-2.526, 6.955, 21.796], [0.009, 5.678, 21.783], [-5.319, 8.368, 21.778]]}, "structure_relaxed_in_r2scan": {"lattice_angstrom": [[4.015, 8.029, 0.0], [-8.029, 4.015, 0.0], [-4.141, -0.89, 38.487]], "species": ["Pd", "Pd", "Pd", "Pd", "Pd", "Pd", "Pd", "Pd", "Pd", "Cu", "Cu", "Cu", "Cu", "Cu", "Cu", "Cu", "Cu", "Cu", "As", "As", "Pd", "Pd", "Pd", "Pd", "Pd", "Pd", "Pd", "Pd", "Ga", "As", "Pd", "Al", "Al", "Al", "Al", "Al", "Pd", "As", "As", "As", "As", "As", "Ga", "Ga", "Ga", "Ga", "Ga", "As", "As", "As", "As", "As", "Al", "Al", "Al", "Al", "Al", "As", "As", "As", "As", "As", "Ga", "Ga", "Ga", "Ga", "Ga", "As", "As", "As", "As", "As", "Al", "Al", "Al", "Al", "Al", "As", "As", "As", "As", "As", "Ga", "Ga", "Ga", "Ga", "Ga", "As", "As", "As", "As", "As", "Al", "Al", "Al", "Al", "Al", "As", "As", "As", "As", "As", "Ga", "Ga", "Ga", "Ga", "Ga", "As", "As", "As", "As", "As", "Pd", "Pd", "Al", "Al", "Al", "Al", "Al", "Pd", "Pd", "Pd", "Pd", "Pd", "Pd", "Pd", "Pd", "Pd", "Cu", "Cu", "Cu", "Cu", "Cu", "Cu", "Cu", "Cu", "Cu", "Pd", "Pd", "Pd", "Pd", "Pd", "Pd", "Pd", "Pd", "Pd", "Cu", "Cu", "Cu", "Cu", "Cu", "Cu", "Cu", "Cu", "Cu", "Pd", "Pd", "Pd", "Pd", "Pd", "Pd", "Pd", "Pd", "Pd", "Cu", "Cu", "Cu", "Cu", "Cu", "Cu", "Cu", "Cu", "Cu"], "cartesian_positions_angstrom": [[-5.86, 3.272, -15.311], [-3.148, 1.87, -15.277], [-1.786, 4.666, -15.222], [-0.418, 0.582, -15.253], [-4.38, 5.997, -15.214], [-3.116, 8.697, -15.137], [-0.373, 7.405, -15.134], [0.884, 3.383, -15.158], [2.272, 5.979, -15.077], [-3.853, 3.81, -13.899], [-6.457, 5.254, -13.833], [-1.211, 2.606, -13.833], [-2.304, 6.693, -13.719], [1.686, 8.044, -13.69], [-1.144, 9.453, -13.658], [-5.073, 7.98, -13.644], [0.109, 5.395, -13.618], [-3.664, 10.744, -13.588], [-4.297, 5.834, -12.615], [0.719, 3.287, -12.564], [-3.09, 1.985, -12.198], [2.31, 6.042, -12.164], [-2.186, 4.608, -12.088], [-0.396, 7.425, -12.064], [-2.964, 8.56, -12.051], [-5.624, 3.629, -11.94], [-0.26, 0.897, -11.95], [-5.351, 7.625, -10.898], [-3.6, 10.657, -10.895], [1.693, 8.057, -10.794], [0.097, 4.765, -10.74], [-1.059, 9.507, -10.758], [-1.887, 6.369, -10.341], [-1.711, 2.754, -10.218], [-6.21, 5.395, -10.187], [2.022, 5.776, -9.573], [-3.959, 4.156, -9.632], [-3.989, 6.583, -9.095], [0.204, 9.833, -8.673], [0.04, 2.048, -8.564], [-3.909, 10.16, -8.435], [-0.166, 5.969, -8.418], [-4.064, 3.865, -7.181], [-3.979, 8.054, -7.128], [-0.06, 0.104, -7.088], [0.006, 3.969, -7.037], [0.032, 8.006, -7.038], [-6.033, 4.036, -5.703], [2.043, 4.019, -5.671], [2.01, 8.031, -5.626], [-2.062, 3.998, -5.695], [-2.004, 8.027, -5.67], [-2.007, 10.037, -4.256], [-6.022, 6.022, -4.256], [2.007, 6.022, -4.256], [-2.007, 2.007, -4.256], [-2.007, 6.022, -4.256], [0.0, 10.037, -2.844], [-4.015, 6.022, -2.844], [-4.015, 10.037, -2.844], [0.0, 2.007, -2.844], [0.0, 6.022, -2.844], [-4.015, 4.015, -1.422], [-4.015, 8.029, -1.422], [0.0, 0.0, -1.422], [0.0, 4.015, -1.422], [0.0, 8.029, -1.422], [-6.022, 4.015, 0.0], [2.007, 4.015, 0.0], [2.007, 8.029, 0.0], [-2.007, 4.015, 0.0], [-2.007, 8.029, 0.0], [-2.007, 10.037, 1.411], [-6.022, 6.022, 1.411], [2.007, 6.022, 1.411], [-2.007, 2.007, 1.411], [-2.007, 6.022, 1.411], [0.0, 10.037, 2.822], [-4.015, 6.022, 2.822], [-4.015, 10.037, 2.822], [0.0, 2.007, 2.822], [0.0, 6.022, 2.822], [-4.015, 4.015, 4.245], [-4.015, 8.029, 4.245], [0.0, 0.0, 4.245], [0.0, 4.015, 4.245], [0.0, 8.029, 4.245], [-6.018, 4.003, 5.68], [2.006, 3.975, 5.678], [1.999, 8.048, 5.657], [-2.002, 3.991, 5.663], [-2.005, 8.055, 5.68], [2.019, 6.021, 7.024], [-2.024, 6.014, 7.04], [-2.018, 2.002, 7.119], [-6.051, 5.984, 7.132], [-1.959, 10.052, 7.143], [0.004, 6.044, 8.405], [-4.03, 10.067, 8.464], [-3.998, 5.98, 8.492], [-0.047, 1.931, 8.576], [-3.966, 2.039, 8.625], [-0.014, 4.07, 9.816], [-4.027, 8.044, 9.821], [0.058, 7.954, 9.946], [3.857, 7.925, 10.061], [-4.015, 4.081, 10.073], [-6.065, 7.721, 11.166], [-2.011, 8.118, 11.192], [-6.148, 3.796, 11.565], [1.914, 7.726, 11.58], [-1.614, 4.093, 11.722], [0.289, 5.613, 12.506], [-3.889, 4.57, 12.509], [-1.84, 1.858, 12.706], [-6.445, 5.887, 12.932], [-1.376, 9.81, 12.948], [-2.502, 6.806, 13.138], [-5.439, 8.651, 13.322], [2.177, 6.866, 14.045], [-0.47, 7.831, 14.25], [-1.79, 4.88, 14.356], [-5.982, 3.768, 14.329], [-3.393, 2.445, 14.409], [-0.396, 1.11, 14.443], [-3.256, 9.033, 14.387], [0.676, 3.638, 14.493], [-4.593, 6.534, 14.466], [0.231, 5.853, 15.779], [-2.403, 7.038, 15.833], [-5.368, 8.655, 15.878], [-3.918, 4.477, 15.907], [-3.963, 11.039, 15.87], [-1.29, 9.704, 15.882], [1.484, 8.518, 15.901], [-1.317, 2.934, 15.995], [-6.516, 5.754, 16.013], [-1.834, 5.068, 17.3], [-4.511, 6.557, 17.334], [-3.251, 9.064, 17.37], [-5.94, 3.68, 17.317], [0.745, 3.79, 17.362], [-0.504, 7.781, 17.386], [2.093, 6.529, 17.426], [-3.343, 2.415, 17.398], [-0.515, 0.988, 17.42], [-3.937, 4.48, 18.749], [-1.264, 3.019, 18.801], [-6.52, 5.767, 18.781], [-1.277, 9.764, 18.897], [1.458, 8.527, 18.922], [-3.864, 11.054, 18.912], [-2.498, 7.072, 18.833], [0.095, 5.768, 18.872], [-5.283, 8.482, 18.858], [-3.276, 2.505, 20.352], [-0.485, 1.096, 20.346], [-5.877, 3.806, 20.338], [-0.538, 7.782, 20.35], [2.092, 6.462, 20.342], [-3.242, 9.029, 20.346], [-1.929, 5.025, 20.26], [0.74, 3.715, 20.277], [-4.552, 6.44, 20.282], [-3.887, 4.518, 21.858], [-1.231, 3.105, 21.835], [-6.508, 5.836, 21.833], [-1.242, 9.783, 21.809], [1.473, 8.532, 21.799], [-3.889, 11.084, 21.778], [-2.532, 6.988, 21.778], [0.033, 5.69, 21.75], [-5.312, 8.395, 21.752]]}}], "notes_on_the_results": {"notes": ["in 3 of its 4 cells the two crystals have mixed, so the interface isn't abrupt: the barrier there is that of the mixed layer found, and not of the contact's own crystal and face, and the interface energy includes the heat of that reaction, as far as this thin cell and short search let it go", "the search could add or remove atoms at the chemical potentials given, as if from a reservoir, and the interface energy includes what that gained; had the two crystals been their only source, with pure elements left over or the alloy's proportions shifted, the same cells would give 0.48 J/m², or less if those elements reacted in turn", "along (001) this ordered alloy is a stack of pure planes, and the search tried only three of each face's four endings, so which parent compound's layer meets the contact, and a surplus of up to a plane, may come from that limit or from only a slight preference"]}, "run_times": ["structure search with the learned potential PET-MAD, 6 runs (102 to 199 atoms): 580 to 1,342 s each on 16 vCPUs (AMD EPYC).", "r²SCAN relaxation in our DFT code, 4 runs (102 to 176 atoms): 186 to 337 s each on 16 vCPUs (AMD EPYC).", "r²SCAN single point in our DFT code (143 atoms): 1,575 s on 16 vCPUs (AMD EPYC).", "r²SCAN single point in our DFT code (102 atoms): 298 s on 16 vCPUs (AMD EPYC).", "r²SCAN single point in our DFT code, 2 runs (173 to 176 atoms): 366 to 414 s each on 60 vCPUs (Intel Xeon)."]}